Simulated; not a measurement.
{"formula": "Ca2PdNbO6", "space_group": "P2_1/m", "property": "magnetic ordering temperature, exchange couplings and magnons", "method": {"name": "r²SCAN linear response, with a classical Monte Carlo", "program": "The DFT code and UppASD 6.0.2", "known_error": "On insulators it came within a fifth of the measured ordering temperature for 10 of 16 in our first test, but within a quarter for only 3 of 11 in a second, where it gave 0.5 to 5 times the measured one."}, "notes": ["The spins are turned slightly, with all the electrons free to relax, and the energy is mapped on E = −Σ J e·e over pairs of unit vectors, so a positive J favours parallel spins.", "The magnons are from linear spin-wave theory without anisotropy.", "The response is on a k-mesh of 72 points, with 412 empty bands and a smearing of 0.05 eV.", "The Curie–Weiss temperature is much rougher than an ordering temperature, and can have the wrong sign where couplings compete.", "A coupling's neighbours are the number of such pairs that an atom of its first site has, on average.", "With the same couplings, quantum spins S would have mean-field and Curie–Weiss temperatures (S + 1)/S times as large as these classical ones.", "The remaining notes are on the crystal's structure and ground state.", "r²SCAN can choose the wrong magnetic order, or give one to a crystal that really has none."], "caution": "Some of these results are doubtful; see the notes after them.", "structure": {"cell": {"a": 5.492, "b": 7.67, "c": 5.752, "beta": 93.1}, "sites": [["Ca", "2e", 0.0049, 0.25, 0.4283], ["Ca", "2e", 0.4727, 0.25, 0.9445], ["Pd", "2a", 0, 0, 0], ["Nb", "2d", 0.5, 0, 0.5], ["O", "2e", 0.6001, 0.25, 0.5348], ["O", "2e", 0.883, 0.25, 0.0388], ["O", "4f", 0.2155, 0.0501, 0.6794], ["O", "4f", 0.3079, 0.0526, 0.2059]], "relaxed_in": "r²SCAN", "starting_structure": "a calculated one from the Open Quantum Materials Database"}, "values": {"neel_temperature_K": null, "mean_field_temperature_K": 92, "curie_weiss_temperature_K": -97, "model_keeps_the_order": true, "magnon_bandwidth_meV": 60, "fastest_magnon_speed_km_per_s": 66, "slowest_magnon_speed_km_per_s": 5.0, "mean_spins_with_what_they_induce_μB": {"Pd": 0.86}, "chief_couplings": [{"pair": "Pd–Pd", "distance_Å": 3.83, "neighbours": 2, "spins": "parallel", "J_meV": 0.31}, {"pair": "Pd–Pd", "distance_Å": 5.49, "neighbours": 2, "spins": "opposed", "J_meV": -1.1}, {"pair": "Pd–Pd", "distance_Å": 5.75, "neighbours": 2, "spins": "parallel", "J_meV": -0.6}, {"pair": "Pd–Pd", "distance_Å": 7.73, "neighbours": 2, "spins": "opposed", "J_meV": -0.12}, {"pair": "Pd–Pd", "distance_Å": 8.16, "neighbours": 2, "spins": "opposed", "J_meV": -11.6}, {"pair": "Pd–Pd", "distance_Å": 8.63, "neighbours": 4, "spins": "opposed", "J_meV": -0.1}]}, "ground_state": {"method": "r²SCAN", "program": "dft", "energy_above_hull_meV_per_atom": 63, "magnetic_order": "antiferromagnetic"}, "notes_on_the_results": {"notes": ["In this calculation it is an insulator, with a gap of 0.44 eV. That is judged on a k-mesh, between whose points so narrow a gap may close.", "All of one atom's couplings add up to: Pd +23.8 meV. In such a sum each counts as positive where it favours this order. The model fades them out between 7 and 14 Å, and each sum is of the faded ones, though the chief couplings are given whole. In the model, parallel spins lie 24 meV per spin above this order, with the structure held.", "In the model this order is stable against every small turn, so no spiral, canting or other order lies lower.", "In a classical Monte Carlo (UppASD) it orders at 35 K, against 92 K in mean field. In one direction the order has next to no stiffness, so the Monte Carlo's figure depends much on the shape of the sample that was simulated, and isn't given as a value.", "The remaining notes are on the crystal's structure and ground state.", "Without a U, the gap in r²SCAN of a compound with moments on an open d shell can be several times too narrow."]}, "run_times": {"this_property": ["r²SCAN single point (40 atoms, 36 k-points, spin-polarised, light settings): 14 s on 16 vCPUs (AMD EPYC).", "r²SCAN single point with exchange couplings (40 atoms, 72 k-points, spin-polarised): 23 min on 16 vCPUs (AMD EPYC).", "UppASD, classical Heisenberg Monte Carlo temperature scan with the model's ground state and spin waves (4 spins and 204 couplings per cell, supercells of some thousands of spins): 39 s on 16 vCPUs (AMD EPYC).", "Together these used 6.4 vCPU-hours."]}}